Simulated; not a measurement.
{"formula": "Rb2MnFeCl6", "space_group": "Immm", "property": "electric field gradients and quadrupole couplings", "method": {"name": "r²SCAN+U+rVV10 (U = 1.7 eV on Mn and 2.5 eV on Fe)", "program": "dft", "known_error": "In our tests on 74 crystals, none a known magnet or with a U, 83 quadrupole couplings lay typically 10% from the measured ones, but small ones can be far off, and in four salts with nearly degenerate d orbitals Fe's Mössbauer splittings were mostly 1.6 to 3 times too large."}, "notes": ["The gradients are for atoms at rest. Vzz is the tensor's principal value of largest size. A coupling is the size of eQVzz/h, for the isotope's tabulated quadrupole moment Q (Stone, IAEA, INDC(NDS)-0833, 2021). A site's number counts its element's sites in the structure's order.", "The gradients are those of the magnetic state, whose order, uneven filling of the orbitals or slight distortion can give a site a gradient or an asymmetry that the structure's symmetry forbids. Where it makes a site's atoms differ, the largest is given. An NQR line leaves out the hyperfine field of that order, which would split it.", "The remaining notes are on the crystal's structure and ground state.", "In our tests on five chlorides and bromides, the gap in r²SCAN with a U was up to 1.5 eV too narrow.", "r²SCAN+U+rVV10 can choose the wrong magnetic order, or give one to a crystal that really has none.", "With a U, an order of the d orbitals can distort a crystal far more than it really does."], "caution": "The crystal's structure or ground state is in some doubt; see the notes after the results.", "values": {"sites": {"Rb": {"Vzz_1e21_V_per_m2": -0.26, "asymmetry": 0.34, "isotope": "87Rb", "quadrupole_coupling_size_MHz": 0.831, "highest_NQR_line_MHz": 0.423}, "Mn": {"Vzz_1e21_V_per_m2": -0.68, "asymmetry": 0.07, "isotope": "55Mn", "quadrupole_coupling_size_MHz": 5.39, "highest_NQR_line_MHz": 1.62}, "Fe": {"Vzz_1e21_V_per_m2": 20.2, "asymmetry": 0.07}, "Cl1": {"Vzz_1e21_V_per_m2": 10.4, "asymmetry": 0.09, "Vzz_axis": "along c (along its bonds to Fe and Mn)", "isotope": "35Cl", "quadrupole_coupling_size_MHz": 20.6, "highest_NQR_line_MHz": 10.3}, "Cl2": {"Vzz_1e21_V_per_m2": 10.7, "asymmetry": 0.05, "Vzz_axis": "along its bonds to Fe and Mn", "isotope": "35Cl", "quadrupole_coupling_size_MHz": 21.2, "highest_NQR_line_MHz": 10.6}}}, "structure": {"cell": {"a": 7.012, "b": 7.061, "c": 9.996}, "sites": [["Rb", "4i", 0, 0, 0.2509], ["Mn", "2b", 0, 0.5, 0.5], ["Fe", "2d", 0.5, 0, 0.5], ["Cl", "4j", 0.5, 0, 0.2501], ["Cl", "8n", 0.2467, 0.2522, 0]], "relaxed_in": "r²SCAN+U+rVV10 (U = 1.7 eV on Mn and 2.5 eV on Fe)", "starting_structure": "a calculated one from the Alexandria database"}, "ground_state": {"method": "r²SCAN+U+rVV10", "program": "dft", "energy_above_hull_meV_per_atom": 4, "magnetic_order": "ferrimagnetic"}, "notes_on_the_results": {"notes": ["By Löwdin's projections, Cl1's p orbital along the axis of Vzz holds 1.81 electrons, and the two across it 1.95 each on average; Cl2's p orbital along the axis of Vzz holds 1.80 electrons, and the two across it 1.95 each on average. These counts move charge from anions to cations, so they compare only between sites with like neighbours, and to about 0.03 electron. In our tests an imbalance of under 0.2 electron followed the gradient poorly.", "The remaining notes are on the crystal's structure and ground state.", "The crystal's structure is within 0.1 Å of space group Fm-3m.", "The crystal's relaxation began in space group Fm-3m with 10 atoms in the primitive cell, and didn't keep that symmetry.", "The electrons with a U may settle in several states, and this is the lowest that a search found in this cell."]}, "run_times": {"this_property": ["r²SCAN+U+rVV10 single point with electric field gradients (10 atoms, 144 k-points, spin-polarised): 13 s on 16 vCPUs (Intel Xeon).", "r²SCAN+U+rVV10 single point (10 atoms, 144 k-points, spin-polarised): 30 s on 16 vCPUs (Intel Xeon).", "Together these used 11 vCPU-minutes."]}}